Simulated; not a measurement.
{"subject": "Diffusion of one Mn adatom on monolayer WS₂ under 1.5% of biaxial tension", "series": ["Adatoms on monolayer WS₂ under 1.5% of biaxial tension, in which the adatom changes", "Mn adatoms on monolayer WS₂, under strain, in which the biaxial strain changes"], "substrate": "The cell has W₁₆S₃₂ and one adatom, in 12.87 × 12.87 Å at 60°, and is 18.6 Å high. The sheet is free-standing, with no atom held, and its unstrained r²SCAN+rVV10 lattice constant is 3.170 Å. The clean slab was relaxed in each semilocal method, also from one random shake, which found nothing lower by over 0.02 eV.", "method": {"r²SCAN+rVV10": "Plane-wave PAW in the DFT code, with a cutoff of 510 eV (the middle of a smooth one), 2 × 2 k-points centred on Γ, Gaussian smearing of 0.01 eV extrapolated to zero, and a dipole correction. Spin is collinear, with a free moment. Each site and saddle is converged to 0.03 eV/Å on DFT's own forces, and each saddle's DFT curvature along its path is negative or nearly zero, unless a doubt says otherwise. Forces had an SCF tolerance of 1e-6 eV an atom, which is looser than the default. Each energy had the default, and the program's search for lower electronic states.", "rev-vdW-DF2": "Converged in the same way at its own lattice constant (+0.1%), with a cutoff of 420 eV. Its points began at r²SCAN+rVV10's, and it had no search of its own for other sites or paths.", "PBEsol": "Converged in the same way at its own lattice constant (-0.8%), with a cutoff of 420 eV. Its points began at r²SCAN+rVV10's, and it had no search of its own for other sites or paths.", "HSE06+D3(BJ)": "Single points on r²SCAN+rVV10's structures, at 420 eV, with the search for lower electronic states. D3 has its published weights, under which its coefficients can jump along a path, so the barriers are HSE06's without it. Only each route's highest saddle was repeated.", "search": "The learned potential PET-OMat-S v1.0.0, corrected to this case's 24 r²SCAN+rVV10 points, proposed the structures. From 6 unlike places it found 3 sites and traced 3 paths between sites. Exchange with the surface's atoms isn't covered. Every energy here is DFT's, but which sites a saddle joins, and the stability of each point in other directions, rest on that corrected potential.", "left_out": "The energies have no zero-point or thermal part, and no spin–orbit coupling. The cell is neutral, and the surface has no defects but those named."}, "known_errors": ["Against 87 measured barriers on flat faces, mostly of metals, r²SCAN+rVV10's median error is 26% (0.08 eV), more often too high than too low, which misses our mark of 20%. Between cases that share an adatom or a substrate and differ by over 0.1 eV, it has the right order in 169 of 186 pairs, with a mean error of 47% of the mean difference. The measurements have errors too, and those of different laboratories sometimes differ severalfold. Only 9 of them aren't on metals (Ge(001), Si(001), TiO2(110), graphene), and there the median error is 31% (0.09 eV), or 26% in PBEsol.", "Against 26 measured adsorption energies of metal atoms, nearly all on metals, r²SCAN+rVV10's median error is 26% (0.53 eV; always guessing the measured median gives 15%), and it binds too strongly in 21. That misses our mark of 10%.", "A harder search from other starts, begun on another potential, was made for 10 random cases of this sort. It changed 1 of 8 barriers by over 0.03 eV (+0.03 eV), and 1 more had a value in only one of the searches. Rearranged structures are only met by chance, and it met one over 0.1 eV below the usual search's lowest in none of those cases. In one its lowest site was 0.4 eV (15%) higher.", "In 5 random cases on sheets, a wider cell changed barriers by a mean of 0.01 eV (2% of their mean size) and at most 0.02 eV, and adsorption energies by a mean of 0.03 eV (1% of their mean size) and at most 0.08 eV. In 1 case the larger cell gave no barrier."], "meanings": "An adsorption energy is from the clean slab and the free atom, and is negative where the atom binds. A barrier for hopping is the highest saddle on the lowest route that was found from the adatom's lowest site to a copy of it, less that site's energy. A structure counts as rearranged, and not as a site, if an atom of the slab has left its place, or if the adatom lies over 2 Å below where it would touch the slab from above (by covalent radii).", "doubts": ["Some of these results are doubtful; see the notes after them."], "energies_eV": {"barrier for hopping, in the easiest direction": {"r²SCAN+rVV10": 0.198, "HSE06": 0.096}, "adsorption energy": {"r²SCAN+rVV10": -0.719, "HSE06+D3(BJ)": -0.554}}, "agreement_between_methods": ["The barrier for hopping spans 0.290 eV among these 4 methods, or 132% of their mean size.", "The adsorption energy spans 0.490 eV among these 4 methods, or 66% of their mean size.", "They agree on the sign of each energy that more than one of them gives."], "rates_per_second": {"about": "At 25, 100, 250 and 400 °C, for crossing one copy of that saddle from the site that its barrier counts from, by transition-state theory with no tunnelling or recrossing. Every method takes r²SCAN+rVV10's prefactors, which treat the adatom alone, on a held slab, as a quantum harmonic oscillator. The prefactors haven't been checked against measurements, and an error of 0.1 eV in a barrier changes a rate 49-fold at 25 °C and 5.6-fold at 400 °C.", "hopping, in the easiest direction": {"prefactor": "5.2e12, 5.1e12, 5.1e12, 5.1e12 (from vibrations of 3.5, 3.5 and 3.6 THz at the site, and 2.5 and 3.5 THz across the saddle)", "note": "The barrier is under 3 kT from 100 °C in HSE06. The motion is then no longer by separate hops, and the rate is only a scale.", "r²SCAN+rVV10": "2.3e9, 1.1e10, 6.3e10, 1.7e11", "rev-vdW-DF2": "2.1e9, 9.9e9, 5.9e10, 1.6e11", "PBEsol": "1.5e6, 3.1e7, 9.8e8, 6.6e9", "HSE06": "1.2e11, 2.6e11, 6.1e11, 9.7e11", "fastest_over_slowest": "8.0e4, 8.3e3, 6.2e2, 1.5e2"}}, "routes_in_r²SCAN+rVV10": {"barrier for hopping, in the easiest direction": "Routes of this height span the whole plane. On the corrected potential one of them has 2 moves, of 1.9 and 1.9 Å, and advances by (-1.6, 2.8) Å."}, "sites_and_saddles_in_r²SCAN+rVV10": {"lowest site": {"place": "the site above W", "nearest_neighbours_A": "1 S at 2.51, 2 S at 2.52, 1 W at 3.16", "height_over_the_clean_slab's_outermost_atom_A": 1.66, "most_displaced_atom_of_the_slab": "S, by 0.06 Å", "adatom's_Bader_charge_e": 0.72, "adatom's_Hirshfeld_moment_muB": 5.26, "cell's_moment_muB": 5.0, "highest_filled_and_lowest_empty_level_at_the_sampled_k_points_from_the_vacuum_eV": {"HSE06+D3(BJ)": [-3.87, -3.56]}, "atoms_around_the_adatom_A": "Mn 0.00 0.00 0.00; S 0.00 -1.91 -1.64; S 1.65 0.96 -1.64; S -1.66 0.96 -1.64; W 0.00 0.00 -3.16; S 3.24 -1.87 -1.65; S -3.24 -1.87 -1.65; S 0.00 3.74 -1.65"}, "saddle of the hop": {"energy_over_the_lowest_site_eV": 0.198, "place": "0.8 Å from a hexagon's centre", "nearest_neighbours_A": "1 S at 2.57, 1 S at 2.58, 1 S at 3.29, 1 S at 3.57, 1 W at 3.73", "height_over_the_clean_slab's_outermost_atom_A": 2.03, "most_displaced_atom_of_the_slab": "S, by 0.03 Å", "adatom's_Bader_charge_e": 0.61, "adatom's_Hirshfeld_moment_muB": 5.3, "cell's_moment_muB": 5.0, "highest_filled_and_lowest_empty_level_at_the_sampled_k_points_from_the_vacuum_eV": {"r²SCAN+rVV10": [-3.82, -3.69], "HSE06+D3(BJ)": [-3.95, -3.56]}, "adatom's_rough_share_of_the_motion_along_the_path": 0.96, "atoms_around_the_adatom_A": "Mn 0.00 0.00 0.00; S -0.91 -1.32 -2.02; S 0.68 1.45 -2.02; S 2.26 -1.30 -2.01; S -2.55 1.47 -2.02; W -0.94 0.54 -3.57"}, "other site 1": {"energy_over_the_lowest_site_eV": 0.146, "place": "a hexagon's centre", "nearest_neighbours_A": "3 S at 2.68", "height_over_the_clean_slab's_outermost_atom_A": 1.98, "most_displaced_atom_of_the_slab": "S, by 0.04 Å", "adatom's_Hirshfeld_moment_muB": 5.32, "cell's_moment_muB": 5.0, "highest_filled_and_lowest_empty_level_at_the_sampled_k_points_from_the_vacuum_eV": {"r²SCAN+rVV10": [-3.8, -3.67]}, "atoms_around_the_adatom_A": "Mn 0.00 0.00 0.00; S 0.00 1.83 -1.96; S -1.58 -0.91 -1.96; S 1.59 -0.91 -1.96; W -1.60 0.93 -3.53; W 0.00 -1.86 -3.53; W 1.61 0.93 -3.53"}}, "clean_surface": {"band_edges_on_a_Γ_centred_3x3_mesh_from_the_vacuum_eV": {"r²SCAN+rVV10": [-5.85, -4.26], "HSE06+D3(BJ)": [-6.06, -4.08]}, "the_same_at_the_k_points_of_the_adatom's_runs,_which_can_miss_the_edges": {"r²SCAN+rVV10": [-5.85, -3.97], "HSE06+D3(BJ)": [-6.06, -3.77]}}, "free_atom": {"moment_muB": {"r²SCAN+rVV10": 5.0, "rev-vdW-DF2": 5.0, "PBEsol": 5.0, "HSE06+D3(BJ)": 5.0}}, "notes_on_the_results": {"doubts": ["In r²SCAN+rVV10 the lowest site has partly filled or nearly touching levels, so the energy and moment there may depend on the cell and the k-mesh, and no polaron was sought.", "The methods give the adatom unlike spins at its lowest site, with 5.3 μB in r²SCAN+rVV10, 4.4 μB in rev-vdW-DF2, 4.2 μB in PBEsol and 5.3 μB in HSE06+D3(BJ)."]}, "run_times": ["r²SCAN+rVV10 scan of a sheet's lattice constant in the DFT code (3 atoms): 13 s on 8 vCPUs (AMD EPYC).", "r²SCAN+rVV10 relaxation of a clean slab (48 atoms): 109 s on 16 vCPUs (AMD EPYC).", "search for sites and paths on the learned potential PET-OMat-S v1.0.0 (49 atoms): 40 s on 8 vCPUs (Intel Xeon).", "r²SCAN+rVV10 single points that steer the search in the DFT code, 6 runs (49 atoms): 18 to 23 s each on one H100.", "search for sites and paths on the learned potential PET-OMat-S v1.0.0, corrected to the DFT points so far, 4 runs (49 atoms): 61 to 197 s each on 8 vCPUs (AMD EPYC, Intel Xeon).", "r²SCAN+rVV10 points that settle a minimum, and its search for lower states, in the DFT code, 2 runs (49 atoms): 35 to 47 s each on one H100.", "r²SCAN+rVV10 points that settle a saddle, and its search for lower states, in the DFT code (49 atoms): 38 s on one H100.", "r²SCAN+rVV10 single point of a clean slab, with the search for lower states, in the DFT code (48 atoms): 15 s on one H100.", "r²SCAN+rVV10 states of a free atom in the DFT code (1 atoms): 39 s on 8 vCPUs (AMD EPYC).", "r²SCAN+rVV10 single point of a clean slab, for its band edges, in the DFT code (48 atoms): 9 s on one H200.", "r²SCAN+rVV10 single points for the adatom's vibrations in the DFT code, 2 runs (49 atoms): 24 to 28 s each on one H100.", "rev-vdW-DF2 scan of a sheet's lattice constant in the DFT code (3 atoms): 23 s on 8 vCPUs (AMD EPYC).", "rev-vdW-DF2 relaxation of a clean slab, 2 runs (48 atoms): 16 to 61 s each on 16 vCPUs (AMD EPYC).", "rev-vdW-DF2 single point of a clean slab, with the search for lower states, in the DFT code (48 atoms): 30 s on 16 vCPUs (AMD EPYC).", "rev-vdW-DF2 states of a free atom in the DFT code (1 atoms): 22 s on 8 vCPUs (AMD EPYC).", "rev-vdW-DF2 points that settle a minimum, and its search for lower states, in the DFT code, 2 runs (49 atoms): 29 to 49 s each on one H100.", "rev-vdW-DF2 points that settle a saddle, and its search for lower states, in the DFT code (49 atoms): 52 s on one H100.", "PBEsol scan of a sheet's lattice constant in the DFT code (3 atoms): 12 s on 8 vCPUs (AMD EPYC).", "PBEsol relaxation of a clean slab, 2 runs (48 atoms): 7 to 35 s each on 16 vCPUs (AMD EPYC).", "PBEsol single point of a clean slab, with the search for lower states, in the DFT code (48 atoms): 26 s on 16 vCPUs (AMD EPYC).", "PBEsol states of a free atom in the DFT code (1 atoms): 10 s on 8 vCPUs (AMD EPYC).", "PBEsol points that settle a minimum, and its search for lower states, in the DFT code, 2 runs (49 atoms): 25 to 64 s each on one H100.", "PBEsol points that settle a saddle, and its search for lower states, in the DFT code (49 atoms): 38 s on one H100.", "HSE06+D3(BJ) single point of a clean slab, with the search for lower states, in the DFT code (48 atoms): 28 s on one H200.", "HSE06+D3(BJ) states of a free atom in the DFT code (1 atoms): 39 s on 8 vCPUs (Intel Xeon).", "HSE06+D3(BJ) single point of a clean slab, for its band edges, in the DFT code (48 atoms): 9 s on one H200.", "HSE06+D3(BJ) single points, with the search for lower states, in the DFT code (49 atoms): 62 s on one H100."]}